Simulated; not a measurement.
{"formula": "SrNi6Sn6", "space_group": "Immm", "property": "plasma frequency and Fermi velocity", "method": {"name": "r²SCAN", "program": "The DFT code and BoltzTraP2 26.3.1", "known_error": "In our tests on 28 metals, its plasma frequencies missed the measured ones by 13% in the median and were mostly too high, most of all in the magnets Fe and FeSn, at 1.7 and 2.6 times the measured."}, "notes": ["BoltzTraP2 interpolated the bands from 2902 irreducible k-points. The sums over the Fermi surface are at 300 K, without spin–orbit coupling. The plasma frequency is Drude's, unscreened. All electrons are taken to have one mean free path λ, which isn't calculated. Correlations that make electrons heavier are left out."], "structure": {"cell": {"a": 5.427, "b": 8.68, "c": 9.361}, "sites": [["Sr", "2a", 0, 0, 0], ["Ni", "4h", 0, 0.2497, 0.5], ["Ni", "8k", 0.25, 0.25, 0.25], ["Sn", "4g", 0, 0.3388, 0], ["Sn", "4i", 0, 0, 0.3386], ["Sn", "4j", 0.5, 0, 0.1733]], "relaxed_in": "r²SCAN", "starting_structure": "a calculated one from the Alexandria database"}, "values": {"plasma_frequency_eV": 3.14, "rms_fermi_velocity_1e5_m_per_s": 3.19, "resistivity_times_mean_free_path_1e-16_ohm_m2": 17.6, "lowest_plasma_frequency_eV": 2.49, "highest_plasma_frequency_eV": 3.91, "resistivity_times_mean_free_path_along_best_axis_1e-16_ohm_m2": 12.7, "resistivity_times_mean_free_path_along_worst_axis_1e-16_ohm_m2": 24.5}, "ground_state": {"method": "r²SCAN", "program": "dft", "energy_above_hull_meV_per_atom": 128, "magnetic_order": "none"}, "notes_on_the_results": {"notes": ["The plasma frequency is 3.91 eV along b, 2.84 along c and 2.49 along a, with a root mean square of 3.14. On their own k-mesh, these sums have 0.63 states per eV and atom at the Fermi level.", "The resistivity times λ is 12.7 × 10⁻¹⁶ Ω m² along b, 19.7 along c and 24.5 along a, with a harmonic mean of 17.6."]}, "run_times": {"this_property": ["r²SCAN single point with band energies, 12 runs (13 atoms, 256 k-points): from 13 s (bands at 71 k-points) to 54 s (bands at 967 k-points) on 16 vCPUs, summing to 6.2 min.", "BoltzTraP2, band interpolation and Boltzmann transport, 5 runs (13 atoms, 6 bands): from 2 s (71 irreducible k-points) to 44 s (2,902 irreducible k-points) on 4 vCPUs (AMD EPYC), summing to 60 s.", "Together these used 1.7 vCPU-hours."]}}